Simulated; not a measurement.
{"formula": "BiScTaO6", "space_group": "P4_2nm", "property": "plasma frequency and Fermi velocity", "method": {"name": "r²SCAN", "program": "The DFT code and BoltzTraP2 26.3.1", "known_error": "In our tests on 28 metals, its plasma frequencies missed the measured ones by 13% in the median and were mostly too high, most of all in the magnets Fe and FeSn, at 1.7 and 2.6 times the measured."}, "notes": ["BoltzTraP2 interpolated the bands from 228 irreducible k-points. The sums over the Fermi surface are at 300 K, without spin–orbit coupling. The plasma frequency is Drude's, unscreened. All electrons are taken to have one mean free path λ, which isn't calculated. Correlations that make electrons heavier are left out."], "caution": "The crystal's structure or ground state is in some doubt; see the notes after the results.", "structure": {"cell": {"a": 4.866, "c": 9.818}, "sites": [["Bi", "2a", 0, 0, 0], ["Sc", "2a", 0, 0, 0.3296], ["Ta", "2a", 0, 0, 0.6664], ["O", "4c", 0.1807, 0.1807, 0.5032], ["O", "4c", 0.1961, 0.1961, 0.811], ["O", "4c", 0.2093, 0.2093, 0.1703]], "relaxed_in": "r²SCAN", "starting_structure": "a calculated one from the Alexandria database"}, "values": {"plasma_frequency_eV": 2.04, "rms_fermi_velocity_1e5_m_per_s": 3.3, "resistivity_times_mean_free_path_1e-16_ohm_m2": 39.2, "lowest_plasma_frequency_eV": 1.11, "highest_plasma_frequency_eV": 2.37, "resistivity_times_mean_free_path_along_best_axis_1e-16_ohm_m2": 28.9, "resistivity_times_mean_free_path_along_worst_axis_1e-16_ohm_m2": 135}, "ground_state": {"method": "r²SCAN", "program": "dft", "energy_above_hull_meV_per_atom": 89, "magnetic_order": "none"}, "notes_on_the_results": {"notes": ["The plasma frequency is 2.37 eV in the ab plane and 1.11 along c, with a root mean square of 2.04. On their own k-mesh, these sums have 0.19 states per eV and atom at the Fermi level.", "The resistivity times λ is 28.9 × 10⁻¹⁶ Ω m² in the ab plane and 135 along c, with a harmonic mean of 39.2.", "The remaining notes are on the crystal's structure and ground state.", "By the formula's charges, its Bi has a partly filled s shell, so in the real crystal those ions may split into two valences and open a gap. In our tests BaBiO₃, SrBiO₃ and BiO₂ were metals with one Bi site, but had gaps in lower forms with two."]}, "run_times": {"this_property": ["r²SCAN single point with band energies, 5 runs (18 atoms, 192 k-points): from 10 s (bands at 40 k-points) to 44 s (bands at 320 k-points) on 16 vCPUs (AMD EPYC), summing to 2.2 min.", "BoltzTraP2, band interpolation and Boltzmann transport, 3 runs (18 atoms, 2 bands): from 3 s (40 irreducible k-points) to 3 s (228 irreducible k-points) on 4 vCPUs (AMD EPYC), summing to 9 s.", "Together these used 36 vCPU-minutes."]}}